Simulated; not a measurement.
{"formula": "NbMnGe", "space_group": "P-62m", "property": "pair of antisites", "of": {"defect": "Mn and Nb on each other's sites", "charge": 0}, "method": {"name": "r²SCAN supercell, relaxed in a fixed cell", "program": "dft", "known_error": "It wasn't checked against measurement; in our tests larger cells changed it by up to 0.52 eV, and may change it by more where the two atoms aren't neighbours or leave their sites."}, "notes": ["Two nearby atoms of unlike elements, from among Ge, Mn and Nb, were exchanged in an antiferromagnetic supercell of 72 atoms that repeats every 9.8 Å, and all atoms were relaxed in the fixed cell.", "An element's sites are numbered in the order in which the structure lists them.", "The remaining notes are on the crystal's structure and ground state.", "A non-collinear magnetic order, of which none was calculated, may be lower.", "r²SCAN can give a metal moments that are too large, or that the real one lacks, and can choose the wrong order.", "r²SCAN's large moments on Mn made several metals' volumes over 5% too large in our tests."], "caution": "The crystal's structure or ground state is in some doubt; see the notes after the results.", "values": {"energy_to_exchange_two_nearby_atoms_eV": 1.13}, "structure": {"cell": {"a": 6.649, "c": 3.618}, "sites": [["Nb", "3f", 0.4113, 0, 0], ["Mn", "3g", 0.7486, 0, 0.5], ["Ge", "1a", 0, 0, 0], ["Ge", "2d", "1/3", "2/3", 0.5]], "relaxed_in": "r²SCAN", "starting_structure": "a measured one from the Crystallography Open Database"}, "ground_state": {"method": "r²SCAN", "program": "dft", "energy_above_hull_meV_per_atom": 0, "magnetic_order": "antiferromagnetic"}, "notes_on_the_results": {"notes": ["The cheapest pair is Mn–Nb (2.89 Å), whose exchange takes 1.13 eV.", "The mean distance to the atoms that were nearest to each site goes from 2.49 to 2.59 Å with Nb on Mn's site (4 Ge) and from 2.84 to 2.84 Å with Mn on Nb's site (1 Nb, 5 Mn and 5 Ge, which end at 2.68 to 2.98 Å).", "The exchanged atoms' moments: Mn +3.8 μB, against −3.3 on its own site. Each is counted in a sphere whose size follows the atom's shortest bond, so part of a change can come from that. It has a net moment of 7.37 μB.", "A learned potential (PET-OMat) gave DFT its first guesses, and found no other low minimum by pushing the atoms around this pair, leaving aside any in which it goes back. Also relaxed: Mn–Nb (2.87 Å), 0.01 eV higher; Mn–Nb (2.99 Å), 0.02 eV higher; Mn–Nb (3.02 Å), 0.07 eV higher; Mn–Nb (2.98 Å), 0.08 eV higher. Further pairs were relaxed only with that potential, which puts another Ge1–Mn (2.46 Å), Ge2–Mn (2.55 Å), Ge2–Mn (2.52 Å) and 4 more higher, though it can misrank them, but can't rule out Ge1–Mn (2.46 Å).", "The remaining notes are on the crystal's structure and ground state.", "In its magnetic order, a distortion shifts atoms by up to 0.02 Å, which is averaged out in the structure that is given."]}, "run_times": {"this_property": ["The learned potential PET-OMat, relaxations of a supercell with an antisite pair (72 atoms, 13 defect positions): 60 s on 16 vCPUs (AMD EPYC).", "r²SCAN relaxation in a fixed cell, 7 runs (72 atoms, 16 k-points, spin-polarised): from 2.4 min (5 steps) to 3.6 min (4 steps) on 16 vCPUs (AMD EPYC), summing to 21 min.", "r²SCAN single point, 16 runs (72 atoms, spin-polarised): from 73 s (16 k-points) to 9.0 min (144 k-points) on 16 vCPUs (AMD EPYC), summing to 37 min.", "r²SCAN single point, 4 runs (72 atoms, 144 k-points, spin-polarised): 7.6 to 10 min each on 32 vCPUs (Intel Xeon), summing to 34 min.", "r²SCAN single point (18 atoms, 64 k-points, spin-polarised): 33 s on 4 vCPUs (Intel Xeon 6975P-C).", "r²SCAN single point (18 atoms, 576 k-points, spin-polarised): 4 s on one H100 GPU.", "Together these used 34 vCPU-hours and 4 s of an H100.", "Its runs, timed or not, include those on the perfect crystal."]}}